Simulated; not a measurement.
{"material": "amorphous SiO₂/largely crystalline HfO₂ with an oxide layer of 50% W and 50% Zr", "family": "dipole layers between amorphous silica and largely crystalline hafnia", "design": {"dopant": "W", "codopant": "Zr", "share": 50}, "added_cations_1e14_per_cm2": {"W": 3.63, "Zr": 3.63}, "method": "Learned potentials made this structure. NEP89 quenched the two films, and PET-MAD relaxed them, and then, with every mass set to 25 u, melted the middle of the stack at 5000 K, held it at 3200 K for 4.5 ps, cooled it to 1400 K in 9 ps and then to 100 K, and relaxed it. r²SCAN at 500 eV (PAW, Γ point, dipole correction) then relaxed it for up to 12 steps, towards 0.12 eV/Å. Atoms tagged 0 stayed where the potentials put them, and those tagged 2 moved as one body. The undoped stacks' and crystalline oxides' values were calculated beforehand in the DFT code, with the same PAW files. A threshold shift is the vacuum step of a blank, which is the same stack with a layer of HfO₂, less this stack's.", "check_against_measurements": "This method missed its check: for six elements, differences between mean shifts were 0.32 V off, where 0.25 was allowed and predicting no change gives 0.44. That supports a large change's direction, and not its size. The other quantities are unchecked. No measured shift was compared for W. No measured shift was compared for Zr.", "limits": "There is no silicon channel, gate metal or fixed charge, and the layer was put at the interface by hand. The potentials have no explicit long-range electrostatics. PET-MAD's energies favour large dipoles more than r²SCAN's do, so it probably exaggerates differences between layers. The slab's free faces can set its gap. The melt's height is fixed by an assumed volume for each oxide, which the added thickness mostly repeats.", "note": "This is one small glass. Its step scatters from glass to glass by 0.6 to 1.2 V, depending on the layer, so only the mean of many is a prediction. A state's shares are as the DFT code divides it among the atoms, and another division would give other shares.", "zero_of_the_shifts": "The blank only adds HfO₂ to HfO₂, which should shift nothing, yet its vacuum step lies 0.26 ± 0.05 V from that of the stack with no layer, for an unknown cause. So the zero of these shifts is unsure by about that much, and those from the blank were mostly more negative than the measured ones. This layer's mean shift is negative from the blank and positive from the stack with no layer, so the calculation doesn't show which way it moves a threshold.", "threshold_shift_of_all_cells_V": {"mean": -0.053, "standard_error": 0.065, "cells": 128, "mean_from_the_stack_with_no_layer": 0.211}, "r2SCAN": {"vacuum_step_hafnia_less_silica_eV": -1.845, "slab_gap_eV": 2.899, "highest_filled_state_shares": {"O": 0.95, "Si": 0.03, "Hf": 0.0, "W": 0.0, "Zr": 0.01}, "lowest_empty_state_shares": {"O": 0.39, "Si": 0.0, "Hf": 0.03, "W": 0.5, "Zr": 0.07}, "threshold_shift_V": 0.427, "largest_force_left_eV_per_angstrom": 0.095, "dopants": {"W": {"effective_coordination_number": 4.52, "oxygen_bond_angstrom": 1.838, "share_of_its_oxygens_on_Si": 0.16, "share_of_its_oxygens_on_Hf": 0.37}, "Zr": {"effective_coordination_number": 5.64, "oxygen_bond_angstrom": 2.105, "share_of_its_oxygens_on_Si": 0.24, "share_of_its_oxygens_on_Hf": 0.43}}, "Si_O_Si_bridges": 43, "oxygens_on_one_Si": 10, "O_O_bonds": 0}, "structure_from_the_learned_potentials": {"cell_angstrom": [10.5, 10.5, 30.0], "elements": "O O O O O O Si O O O O O Si Si O O Si O O Si O O Si Si O O O Si O Si Si O O O O O Si O O O Si O O Si Si Si O Si Si Si Si Si O O Si Si O O O O O Si O O Si O O O O O O O Hf O Hf Hf O Hf Hf Hf O Hf O O O O O O O Hf Hf O Hf Hf O O O O Hf O O O Hf O O O O Hf O O O O O Hf O O O Hf Hf Hf O Hf O O O Hf Hf O O O O O O O O O O Hf Hf O O O Hf O W O O O O O O Zr O O O O O Zr Zr W O W Zr O O O O O O O W O", "tags": "1101110100001111010000111111010101100110101000101111100111111001100000012111212122221221212121112122112121121112211121111222212211221222212111221111111111111111111111111111", "positions_angstrom": [[9.071, 2.055, 11.679], [5.694, 9.618, 14.819], [5.738, 10.232, 6.273], [3.739, 8.095, 13.014], [1.965, 9.931, 12.985], [4.689, 1.55, 10.181], [6.43, 6.566, 7.502], [1.245, 7.102, 12.178], [1.25, 0.537, 7.386], [0.655, 1.933, 5.266], [3.642, 8.702, 6.711], [6.142, 5.999, 9.023], [7.354, 4.73, 12.778], [5.122, 6.711, 10.038], [10.066, 1.294, 9.042], [4.686, 0.696, 12.646], [0.728, 7.141, 7.902], [2.286, 2.007, 9.316], [9.621, 7.134, 5.356], [8.644, 1.46, 8.241], [10.139, 5.967, 7.66], [3.02, 0.403, 5.593], [4.284, 4.771, 12.21], [10.331, 1.713, 12.599], [7.376, 8.899, 12.731], [6.5, 2.357, 11.64], [9.1, 7.459, 11.17], [2.546, 7.024, 13.194], [0.461, 9.756, 5.161], [7.175, 9.812, 14.044], [0.999, 1.764, 8.423], [4.229, 5.64, 10.85], [2.16, 6.698, 7.25], [0.788, 7.227, 9.54], [7.955, 4.347, 11.298], [4.944, 6.432, 6.787], [1.363, 0.512, 5.77], [7.838, 2.431, 9.303], [10.141, 0.646, 13.762], [7.773, 0.113, 8.014], [3.426, 0.87, 9.519], [8.379, 9.39, 5.844], [7.821, 3.606, 13.874], [7.14, 9.61, 6.901], [4.124, 10.233, 6.651], [3.674, 7.267, 7.422], [2.912, 1.736, 14.443], [10.28, 2.947, 6.251], [0.222, 7.708, 10.996], [7.633, 7.511, 11.938], [1.528, 10.291, 11.496], [7.864, 2.768, 10.892], [2.258, 7.035, 14.825], [0.056, 8.493, 7.307], [9.87, 8.713, 5.854], [4.958, 1.953, 11.702], [0.997, 1.314, 11.553], [0.346, 9.316, 11.018], [5.753, 4.798, 12.808], [7.787, 6.277, 13.012], [5.988, 2.264, 15.302], [9.252, 5.818, 6.304], [8.962, 2.128, 6.789], [6.239, 7.421, 11.031], [7.481, 2.176, 14.615], [9.746, 4.379, 5.66], [3.961, 7.389, 9.017], [6.796, 8.162, 7.565], [7.65, 5.815, 6.709], [4.055, 0.388, 8.144], [0.745, 3.134, 7.566], [2.756, 10.203, 10.421], [5.185, 6.668, 23.309], [0.051, 4.49, 19.085], [5.185, 0.424, 19.556], [8.904, 5.756, 19.161], [5.184, 2.784, 24.782], [6.861, 8.188, 20.55], [3.434, 4.08, 24.412], [9.706, 0.114, 15.709], [1.685, 2.784, 24.785], [6.936, 9.331, 24.41], [10.435, 0.301, 23.024], [6.934, 2.83, 22.828], [10.462, 7.068, 19.163], [5.187, 8.036, 24.78], [5.184, 10.476, 24.834], [6.307, 9.268, 18.779], [3.432, 2.829, 22.828], [1.688, 5.727, 19.462], [3.435, 9.33, 24.41], [8.701, 6.916, 21.095], [6.932, 4.08, 24.412], [10.433, 3.072, 20.659], [5.632, 5.772, 15.229], [8.43, 4.15, 20.353], [3.435, 0.302, 23.021], [7.314, 0.879, 13.635], [8.682, 6.666, 23.31], [10.438, 8.08, 22.824], [1.555, 9.489, 20.722], [1.625, 4.231, 21.009], [10.435, 9.328, 24.411], [1.462, 9.261, 17.996], [3.436, 5.552, 23.023], [5.038, 5.727, 17.608], [5.137, 1.678, 21.191], [1.684, 6.666, 23.308], [1.711, 1.686, 21.144], [5.272, 0.891, 17.414], [3.287, 4.479, 19.206], [8.685, 8.035, 24.781], [8.684, 10.477, 24.839], [6.856, 2.936, 20.705], [0.449, 3.02, 13.461], [3.454, 6.956, 19.42], [10.435, 2.828, 22.83], [8.804, 0.493, 19.304], [10.411, 8.207, 20.785], [3.375, 3.099, 20.739], [0.056, 1.56, 19.243], [5.186, 1.417, 23.31], [3.436, 8.079, 22.826], [1.684, 5.226, 24.836], [5.184, 5.226, 24.837], [4.99, 5.585, 19.65], [1.684, 1.416, 23.312], [8.686, 2.785, 24.785], [8.718, 9.378, 20.468], [5.187, 4.232, 21.125], [8.681, 5.226, 24.838], [6.933, 5.552, 23.023], [1.619, 6.946, 21.174], [6.938, 8.081, 22.825], [1.684, 8.034, 24.779], [6.937, 0.304, 23.022], [1.685, 10.475, 24.838], [3.473, 8.408, 20.74], [10.434, 4.08, 24.414], [0.803, 1.659, 16.201], [5.219, 6.985, 21.179], [5.268, 9.477, 21.054], [8.686, 1.417, 23.313], [10.432, 5.552, 23.024], [1.975, 8.37, 16.548], [3.412, 1.7, 19.231], [6.884, 6.482, 19.245], [3.205, 5.482, 13.21], [8.44, 5.866, 17.185], [6.656, 7.792, 16.651], [6.885, 3.986, 16.828], [5.256, 9.246, 16.83], [7.049, 1.362, 19.357], [8.254, 9.431, 15.152], [3.611, 9.704, 19.115], [1.915, 6.538, 17.279], [9.338, 10.226, 17.652], [3.716, 9.987, 13.832], [1.855, 0.458, 19.355], [5.523, 2.77, 17.053], [8.756, 1.752, 21.186], [1.524, 2.662, 14.929], [3.49, 5.718, 16.004], [0.585, 8.904, 15.584], [3.162, 9.773, 15.889], [5.707, 3.335, 18.879], [3.953, 3.202, 12.041], [3.961, 7.714, 16.646], [1.967, 4.276, 15.54], [8.547, 1.797, 15.747], [6.634, 5.994, 16.709], [4.058, 3.605, 16.618]]}, "structure_after_r2SCAN": {"cell_angstrom": [10.5, 10.5, 30.0], "elements": "O O O O O O Si O O O O O Si Si O O Si O O Si O O Si Si O O O Si O Si Si O O O O O Si O O O Si O O Si Si Si O Si Si Si Si Si O O Si Si O O O O O Si O O Si O O O O O O O Hf O Hf Hf O Hf Hf Hf O Hf O O O O O O O Hf Hf O Hf Hf O O O O Hf O O O Hf O O O O Hf O O O O O Hf O O O Hf Hf Hf O Hf O O O Hf Hf O O O O O O O O O O Hf Hf O O O Hf O W O O O O O O Zr O O O O O Zr Zr W O W Zr O O O O O O O W O", "tags": "1101110100001111010000111111010101100110101000101111100111111001100000012111212122221221212121112122112121121112211121111222212211221222212111221111111111111111111111111111", "positions_angstrom": [[9.032, 2.147, 11.672], [5.623, 9.72, 14.805], [5.738, 10.232, 6.273], [3.698, 8.171, 12.942], [1.882, 10.004, 12.977], [4.67, 1.598, 10.169], [6.43, 6.566, 7.502], [1.188, 7.19, 12.172], [1.25, 0.537, 7.386], [0.655, 1.933, 5.266], [3.642, 8.702, 6.711], [6.142, 5.999, 9.023], [7.294, 4.815, 12.763], [5.125, 6.735, 10.026], [10.065, 1.294, 9.041], [4.626, 0.781, 12.639], [0.728, 7.141, 7.902], [2.285, 2.026, 9.304], [9.621, 7.134, 5.356], [8.644, 1.46, 8.241], [10.139, 5.967, 7.66], [3.02, 0.403, 5.593], [4.236, 4.837, 12.217], [10.3, 1.835, 12.586], [7.318, 8.987, 12.734], [6.461, 2.428, 11.626], [9.059, 7.549, 11.174], [2.498, 7.109, 13.164], [0.461, 9.756, 5.161], [7.107, 9.914, 14.04], [0.999, 1.764, 8.423], [4.233, 5.677, 10.846], [2.16, 6.698, 7.25], [0.758, 7.26, 9.54], [7.882, 4.424, 11.279], [4.944, 6.432, 6.787], [1.363, 0.512, 5.77], [7.833, 2.452, 9.292], [10.112, 0.816, 13.8], [7.773, 0.113, 8.014], [3.423, 0.891, 9.509], [8.379, 9.39, 5.844], [7.761, 3.706, 13.875], [7.14, 9.61, 6.901], [4.124, 10.233, 6.651], [3.674, 7.267, 7.422], [2.822, 1.882, 14.441], [10.28, 2.947, 6.251], [0.18, 7.78, 10.974], [7.592, 7.599, 11.933], [1.474, 10.363, 11.475], [7.823, 2.839, 10.871], [2.228, 7.184, 14.8], [0.056, 8.493, 7.307], [9.87, 8.713, 5.854], [4.917, 2.027, 11.684], [0.952, 1.388, 11.544], [0.304, 9.388, 10.972], [5.695, 4.874, 12.848], [7.729, 6.361, 13.002], [5.905, 2.404, 15.328], [9.252, 5.818, 6.304], [8.962, 2.128, 6.789], [6.22, 7.491, 11.004], [7.395, 2.294, 14.623], [9.746, 4.379, 5.66], [3.961, 7.389, 9.017], [6.796, 8.162, 7.565], [7.65, 5.815, 6.709], [4.055, 0.388, 8.144], [0.745, 3.134, 7.566], [2.73, 10.254, 10.433], [4.976, 6.869, 23.347], [-0.145, 4.673, 19.126], [4.972, 0.598, 19.582], [8.719, 5.94, 19.189], [4.975, 2.985, 24.821], [6.654, 8.371, 20.575], [3.225, 4.281, 24.451], [9.626, 0.263, 15.73], [1.476, 2.986, 24.823], [6.727, 9.532, 24.448], [10.226, 0.502, 23.062], [6.725, 3.032, 22.866], [10.284, 7.251, 19.194], [4.978, 8.238, 24.818], [4.975, 10.678, 24.873], [6.076, 9.407, 18.808], [3.224, 3.031, 22.866], [1.492, 5.906, 19.496], [3.226, 9.532, 24.448], [8.503, 7.094, 21.138], [6.723, 4.282, 24.451], [10.223, 3.265, 20.694], [5.478, 5.941, 15.253], [8.224, 4.32, 20.364], [3.226, 0.504, 23.059], [7.23, 0.989, 13.655], [8.474, 6.868, 23.349], [10.229, 8.282, 22.862], [1.302, 9.677, 20.72], [1.428, 4.424, 21.038], [10.226, 9.529, 24.45], [1.348, 9.501, 17.94], [3.227, 5.754, 23.062], [4.877, 5.886, 17.637], [4.931, 1.857, 21.22], [1.475, 6.868, 23.346], [1.512, 1.88, 21.182], [5.086, 1.031, 17.427], [3.098, 4.659, 19.235], [8.476, 8.237, 24.82], [8.475, 10.678, 24.878], [6.661, 3.099, 20.73], [0.405, 3.168, 13.404], [3.251, 7.141, 19.467], [10.226, 3.029, 22.869], [8.621, 0.672, 19.327], [10.201, 8.382, 20.821], [3.172, 3.276, 20.765], [-0.155, 1.771, 19.287], [4.977, 1.618, 23.348], [3.227, 8.281, 22.864], [1.475, 5.427, 24.874], [4.975, 5.428, 24.875], [4.79, 5.774, 19.676], [1.475, 1.618, 23.35], [8.477, 2.987, 24.823], [8.519, 9.554, 20.478], [4.999, 4.406, 21.13], [8.472, 5.427, 24.877], [6.724, 5.754, 23.061], [1.419, 7.134, 21.217], [6.729, 8.282, 22.863], [1.475, 8.236, 24.817], [6.728, 0.506, 23.06], [1.476, 10.677, 24.876], [3.258, 8.592, 20.784], [10.224, 4.282, 24.452], [0.714, 1.803, 16.223], [5.015, 7.172, 21.213], [5.08, 9.662, 21.092], [8.478, 1.619, 23.352], [10.223, 5.754, 23.063], [1.852, 8.543, 16.533], [3.205, 1.888, 19.253], [6.695, 6.653, 19.285], [3.138, 5.565, 13.182], [8.287, 6.046, 17.23], [6.524, 7.939, 16.68], [6.737, 4.158, 16.858], [5.143, 9.392, 16.814], [6.852, 1.5, 19.394], [8.193, 9.563, 15.152], [3.381, 9.902, 19.225], [1.762, 6.723, 17.268], [9.187, 10.421, 17.677], [3.649, 10.041, 13.776], [1.642, 0.652, 19.361], [5.386, 2.909, 17.059], [8.547, 1.939, 21.227], [1.424, 2.788, 14.914], [3.355, 5.864, 16.02], [0.456, 9.01, 15.553], [3.055, 9.887, 15.814], [5.538, 3.476, 18.879], [3.914, 3.27, 12.03], [3.832, 7.875, 16.71], [1.847, 4.417, 15.519], [8.448, 1.923, 15.768], [6.479, 6.139, 16.741], [3.931, 3.745, 16.603]]}, "run_times": ["melt and quench of 2 cells with the learned potential PET-MAD, 64 runs (172 atoms): 2,809 to 6,011 s each on 4 vCPUs (AMD EPYC, Intel Xeon).", "r²SCAN relaxation, 128 runs (172 atoms): 131 to 934 s each on 16 vCPUs (AMD EPYC, Intel Xeon).", "HSE06 single point, 4 runs (172 atoms): 763 to 1,164 s each on 16 vCPUs (Intel Xeon)."]}